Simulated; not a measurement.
{"formula": "Sc2MgCBi", "space_group": "P4/mmm", "property": "relaxed structure and formation energy", "method": {"name": "r²SCAN", "program": "dft", "known_error": "On compounds other than oxides and halides in our tests, it missed measured formation enthalpies by 0.06 eV per atom and volumes by 1.6% on average. Its competing phases and elements may have used any of our builds. Put on one zero, their energies agreed within 0.13 meV per atom in nine of ten, but about one magnetic run in fifty ended in another state."}, "notes": ["A learned potential took the relaxation's first steps, and DFT finished it. No distortion of lower symmetry was looked for, except any that an order of spins or orbitals brings, so the crystal may be unstable against one.", "The values with spin–orbit coupling rest on a further run, with no atom moved. All the others leave it out. In our tests on four compounds of Pb, formation energies lay 0.12 eV per atom below measured enthalpies on average without the coupling, and 0.03 below with it.", "The hull is built from a list of measured and predicted phases of these elements, in the same method. Most of those were relaxed by a learned potential and then loosely by DFT, which in a few left the potential's cell as it was.", "In our tests the cohesive energies of 22 transition metals missed by 0.4 eV per atom on average, and a compound carries its elements' errors in proportion.", "Without spin–orbit coupling, which lowers free atoms of Tl, Pb, Bi and Po, the cohesive energy is too high.", "The states at the Fermi level are averaged over about 0.1 eV.", "Our list of phases has no other structure of this formula, so none was compared."], "structure": {"cell": {"a": 4.596, "c": 4.402}, "sites": [["Sc", "2e", 0, 0.5, 0.5], ["Mg", "1a", 0, 0, 0], ["C", "1b", 0, 0, 0.5], ["Bi", "1c", 0.5, 0.5, 0]], "relaxed_in": "r²SCAN", "before_relaxation": {"source": "a calculated one from the Alexandria database", "space_group": "P4/mmm", "cell": {"a": 4.62, "c": 4.421}, "sites": [["Sc", "2e", 0, 0.5, 0.5], ["Mg", "1a", 0, 0, 0], ["C", "1b", 0, 0, 0.5], ["Bi", "1c", 0.5, 0.5, 0]]}}, "values": {"formation_energy_eV_per_atom": -0.608, "energy_above_hull_meV_per_atom": 16, "cohesive_energy_eV_per_atom": 4.54, "band_gap_eV": 0.0, "states_at_fermi_level_per_eV_per_atom": 0.37, "unenhanced_sommerfeld_coefficient_mJ_per_K2_per_mol_of_atoms": 0.88, "density_g_per_cm3": 5.99, "volume_Å3_per_atom": 18.59, "magnetic_order": "none", "formation_energy_with_spin_orbit_eV_per_atom": -0.587, "band_gap_with_spin_orbit_eV": 0.0, "states_at_fermi_level_with_spin_orbit_per_eV_per_atom": 0.37, "dimensions_of_bonding": 3, "is_polar": false, "nearest_neighbours_Å": {"Mg–C": 2.2, "Sc–C": 2.3, "Sc–Bi": 3.18}, "neighbours": {"Sc": "2 C at 2.30 Å (180° apart), 4 Mg at 3.18 Å, 4 Bi at 3.18 Å and 4 Sc at 3.25 Å", "Mg": "2 C at 2.20 Å (180° apart), 8 Sc at 3.18 Å and 4 Bi at 3.25 Å", "C": "2 Mg at 2.20 Å and 4 Sc at 2.30 Å [CMg₂Sc₄ octahedron]", "Bi": "8 Sc at 3.18 Å and 4 Mg at 3.25 Å [cuboctahedron]"}, "lowest_mixture_of_other_formulas": [{"formula": "Sc2CBi", "space_group": "P6_3/mmc", "share_of_atoms": 0.8, "formation_energy_eV_per_atom": -0.779, "structure_is_from": "OQMD"}, {"formula": "Mg", "share_of_atoms": 0.2}], "energy_above_that_mixture_meV_per_atom": 16}, "notes_on_the_results": {"notes": ["The formation energy is relative to hcp Sc (ferromagnetic in r²SCAN, unlike the real metal; the moments lower that metal by about 40 meV per Sc atom), hcp Mg, graphite and rhombohedral Bi.", "No lower state came from starting with parallel spins."]}, "run_times": {"relaxation_and_ground_state": ["The learned potential PET-MAD, first guess at the structure, which DFT may not use (5 atoms): 11 s on 4 vCPUs (AMD EPYC).", "r²SCAN single point, 5 runs (5 atoms): from 5 s (320 k-points, light settings) to 8 s (5×5×5 k-mesh, spin-polarised) on 4 vCPUs (AMD EPYC), summing to 33 s.", "r²SCAN relaxation (5 atoms, 384 k-points, 5 steps): 13 s on 4 vCPUs (AMD EPYC).", "r²SCAN single point with band energies (5 atoms, 432 k-points, bands at 228 k-points): 9 s on 4 vCPUs (AMD EPYC).", "r²SCAN single point with density of states (5 atoms, 250 k-points, 2,000-point k-mesh for the density of states): 8 s on 4 vCPUs (AMD EPYC).", "r²SCAN+SOC single point with density of states (5 atoms, 250 k-points, 2,000-point k-mesh for the density of states): 10 s on 16 vCPUs (AMD EPYC).", "Together these used 7.6 vCPU-minutes."]}}